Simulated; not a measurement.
{"formula": "BaSrMgAsP", "space_group": "Cmc2_1", "property": "shifts of the vibrations at Γ with pressure", "method": {"name": "harmonic modes at Γ, from force constants by displacements in r²SCAN+rVV10, in cells with 2% less and more volume, with the shape and atoms relaxed", "program": "The DFT code, with our own scripts for the modes and their slopes", "known_error": "In our tests on 14 insulators without moments, half of 62 measured slopes, all under 10 cm⁻¹ per GPa, were met within 0.4, and nine in ten within 1.1."}, "notes": ["A Grüneisen parameter is −d ln ν/d ln V, and a slope is that times the frequency over the bulk modulus, both at zero pressure and 0 K.", "In our tests, two codes' Grüneisen parameters differed by up to 0.15 for lines above 170 cm⁻¹, and mostly by up to 0.4 for those from 90 to 150, and none under 90 was compared. For a line near 90 cm⁻¹ that pressure softens fast, they were −5.9 and −4.4.", "Polar modes are taken at their transverse frequencies.", "The remaining notes are on the crystal's structure and ground state.", "The gap in r²SCAN+rVV10 is typically 20 to 30% too narrow, by our tests."], "structure": {"cell": {"a": 4.463, "b": 17.176, "c": 7.645}, "sites": [["Ba", "4a", 0, 0.2064, 0], ["Sr", "4a", 0, 0.0351, 0.3307], ["Mg", "4a", 0, 0.4073, 0.1768], ["As", "4a", 0, 0.442, 0.5344], ["P", "4a", 0, 0.1624, 0.5974]], "relaxed_in": "r²SCAN+rVV10", "starting_structure": "a calculated one from the Open Quantum Materials Database"}, "values": {"highest_mode_slope_cm-1_per_GPa": 9.6, "highest_mode_gruneisen_parameter": 1.36, "least_gruneisen_parameter_of_modes_from_50_cm-1": 0.3, "modes": [{"frequency_cm-1": 67, "symmetry": "A2", "allowed_in": "Raman", "gruneisen_parameter": 1.6, "slope_cm-1_per_GPa": 2.5, "kinetic_energy_and_motion": "Ba 96%"}, {"frequency_cm-1": 68, "symmetry": "A1", "allowed_in": "Raman and infrared", "gruneisen_parameter": 0.3, "slope_cm-1_per_GPa": 0.5, "kinetic_energy_and_motion": "Ba 69%, As 21%"}, {"frequency_cm-1": 74, "symmetry": "B1", "allowed_in": "Raman and infrared", "gruneisen_parameter": 1.9, "slope_cm-1_per_GPa": 3.2, "kinetic_energy_and_motion": "Ba 57%, Sr 29%"}, {"frequency_cm-1": 83, "symmetry": "B2", "allowed_in": "Raman and infrared", "gruneisen_parameter": 0.5, "slope_cm-1_per_GPa": 1.0, "kinetic_energy_and_motion": "Ba 81%"}, {"frequency_cm-1": 88, "symmetry": "A1", "allowed_in": "Raman and infrared", "gruneisen_parameter": 0.7, "slope_cm-1_per_GPa": 1.5, "kinetic_energy_and_motion": "Sr 51%, Ba 32%"}, {"frequency_cm-1": 92, "symmetry": "A1", "allowed_in": "Raman and infrared", "gruneisen_parameter": 1.1, "slope_cm-1_per_GPa": 2.4, "kinetic_energy_and_motion": "Sr 44%, Ba 40%"}, {"frequency_cm-1": 112, "symmetry": "A2", "allowed_in": "Raman", "gruneisen_parameter": 1.8, "slope_cm-1_per_GPa": 4.7, "kinetic_energy_and_motion": "Sr 95%"}, {"frequency_cm-1": 116, "symmetry": "B2", "allowed_in": "Raman and infrared", "gruneisen_parameter": 1.8, "slope_cm-1_per_GPa": 4.7, "kinetic_energy_and_motion": "Ba 54%, As 30%"}, {"frequency_cm-1": 127, "symmetry": "B2", "allowed_in": "Raman and infrared", "gruneisen_parameter": 0.9, "slope_cm-1_per_GPa": 2.5, "kinetic_energy_and_motion": "Sr 32%, As 28%, P 20%"}, {"frequency_cm-1": 130, "symmetry": "A2", "allowed_in": "Raman", "gruneisen_parameter": 1.6, "slope_cm-1_per_GPa": 4.7, "kinetic_energy_and_motion": "As 95%"}, {"frequency_cm-1": 136, "symmetry": "B2", "allowed_in": "Raman and infrared", "gruneisen_parameter": 1.4, "slope_cm-1_per_GPa": 4.6, "kinetic_energy_and_motion": "Sr 63%"}, {"frequency_cm-1": 138, "symmetry": "A1", "allowed_in": "Raman and infrared", "gruneisen_parameter": 1.6, "slope_cm-1_per_GPa": 5.1, "kinetic_energy_and_motion": "As 57%, Sr 26%"}, {"frequency_cm-1": 145, "symmetry": "A1", "allowed_in": "Raman and infrared", "gruneisen_parameter": 1.6, "slope_cm-1_per_GPa": 5.3, "kinetic_energy_and_motion": "As 54%, Sr 38%"}, {"frequency_cm-1": 149, "symmetry": "B1", "allowed_in": "Raman and infrared", "gruneisen_parameter": 1.7, "slope_cm-1_per_GPa": 5.9, "kinetic_energy_and_motion": "As 66%, Sr 28%"}, {"frequency_cm-1": 156, "symmetry": "B2", "allowed_in": "Raman and infrared", "gruneisen_parameter": 1.4, "slope_cm-1_per_GPa": 4.9, "kinetic_energy_and_motion": "As 70%, Sr 27%"}, {"frequency_cm-1": 157, "symmetry": "A2", "allowed_in": "Raman", "gruneisen_parameter": 1.0, "slope_cm-1_per_GPa": 3.8, "kinetic_energy_and_motion": "P 61%, Mg 37%"}, {"frequency_cm-1": 167, "symmetry": "B1", "allowed_in": "Raman and infrared", "gruneisen_parameter": 1.1, "slope_cm-1_per_GPa": 4.3, "kinetic_energy_and_motion": "P 50%, Mg 28%, Sr 18%"}, {"frequency_cm-1": 173, "symmetry": "A1", "allowed_in": "Raman and infrared", "gruneisen_parameter": 1.39, "slope_cm-1_per_GPa": 5.6, "kinetic_energy_and_motion": "P 66%, Mg 15%"}, {"frequency_cm-1": 190, "symmetry": "B2", "allowed_in": "Raman and infrared", "gruneisen_parameter": 1.27, "slope_cm-1_per_GPa": 5.6, "kinetic_energy_and_motion": "P 42%, As 28%, Mg 21%"}, {"frequency_cm-1": 193, "symmetry": "A1", "allowed_in": "Raman and infrared", "gruneisen_parameter": 1.77, "slope_cm-1_per_GPa": 7.9, "kinetic_energy_and_motion": "Mg 79%"}, {"frequency_cm-1": 219, "symmetry": "B2", "allowed_in": "Raman and infrared", "gruneisen_parameter": 1.43, "slope_cm-1_per_GPa": 7.3, "kinetic_energy_and_motion": "P 48%, Mg 23%, Sr 17%"}, {"frequency_cm-1": 232, "symmetry": "A1", "allowed_in": "Raman and infrared", "gruneisen_parameter": 0.96, "slope_cm-1_per_GPa": 5.2, "kinetic_energy_and_motion": "P 74%, Mg 21%"}, {"frequency_cm-1": 244, "symmetry": "B2", "allowed_in": "Raman and infrared", "gruneisen_parameter": 0.69, "slope_cm-1_per_GPa": 3.9, "kinetic_energy_and_motion": "P 54%, Mg 40%"}, {"frequency_cm-1": 272, "symmetry": "B2", "allowed_in": "Raman and infrared", "gruneisen_parameter": 1.02, "slope_cm-1_per_GPa": 6.4, "kinetic_energy_and_motion": "Mg 79%, P 19%"}, {"frequency_cm-1": 290, "symmetry": "A1", "allowed_in": "Raman and infrared", "gruneisen_parameter": 0.96, "slope_cm-1_per_GPa": 6.5, "kinetic_energy_and_motion": "Mg 61%, P 33%"}, {"frequency_cm-1": 305, "symmetry": "A2", "allowed_in": "Raman", "gruneisen_parameter": 1.35, "slope_cm-1_per_GPa": 9.6, "kinetic_energy_and_motion": "Mg 62%, P 37%; stretches Mg–P"}, {"frequency_cm-1": 305, "symmetry": "B1", "allowed_in": "Raman and infrared", "gruneisen_parameter": 1.36, "slope_cm-1_per_GPa": 9.6, "kinetic_energy_and_motion": "Mg 61%, P 38%; stretches Mg–P"}], "bulk_modulus_GPa": 43, "percent_change_of_axes_for_1_percent_of_volume": {"a": 0.23, "b": 0.28, "c": 0.49}}, "ground_state": {"method": "r²SCAN+rVV10", "program": "dft", "energy_above_hull_meV_per_atom": 0, "magnetic_order": "none"}, "notes_on_the_results": {"notes": ["A separate calculation of its harmonic spectrum, by frozen waves, found no imaginary mode at its own wavevectors."]}, "run_times": {"this_property": ["r²SCAN+rVV10 relaxation in a fixed cell, 6 runs (10 atoms, 160 k-points): from 17 s (1 step) to 38 s (4 steps) on 16 vCPUs (AMD EPYC), summing to 2.8 min.", "r²SCAN+rVV10 finite-difference Γ-point phonons with their ground state, 3 runs (10 atoms, 80 k-points): 1.7 to 2.1 min each on 16 vCPUs (Intel Xeon), summing to 5.7 min.", "Together these used 2.3 vCPU-hours."]}}